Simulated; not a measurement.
{"formula": "Cr3B7O13I", "space_group": "F-43c", "property": "electric field gradients and quadrupole couplings", "method": {"name": "r²SCAN+U (U = 1 eV on Cr)", "program": "dft", "known_error": "In our tests on 74 crystals, none a known magnet or with a U, 83 quadrupole couplings lay typically 10% from the measured ones, but small ones can be far off, and in four salts with nearly degenerate d orbitals Fe's Mössbauer splittings were mostly 1.6 to 3 times too large."}, "notes": ["The gradients are for atoms at rest. Vzz is the tensor's principal value of largest size. A coupling is the size of eQVzz/h, for the isotope's tabulated quadrupole moment Q (Stone, IAEA, INDC(NDS)-0833, 2021). A site's number counts its element's sites in the structure's order.", "Spin–orbit coupling is left out, which can move the gradients at and beside I. In our tests it moved some heavy elements' by next to nothing, and Bi's in Bi₂Se₃ by over half.", "The gradients are those of the magnetic state, whose order, uneven filling of the orbitals or slight distortion can give a site a gradient or an asymmetry that the structure's symmetry forbids. Where it makes a site's atoms differ, the largest is given. An NQR line leaves out the hyperfine field of that order, which would split it.", "The remaining notes are on the crystal's structure and ground state.", "In our tests on oxides, the gap in r²SCAN with a U missed measured ones by 0.5 eV on average, and was about as often too wide as too narrow.", "r²SCAN+U can choose the wrong magnetic order, or give one to a crystal that really has none."], "caution": "The crystal's structure or ground state is in some doubt; see the notes after the results.", "structure": {"cell": {"a": 12.191}, "sites": [["Cr", "24c", 0, 0.25, 0.25], ["B", "24d", 0.25, 0, 0], ["B", "32e", 0.0798, 0.0798, 0.0798], ["O", "8a", 0, 0, 0], ["O", "96h", 0.0193, 0.0958, 0.6795], ["I", "8b", 0.25, 0.25, 0.25]], "relaxed_in": "r²SCAN+U (U = 1 eV on Cr)", "starting_structure": "a measured one from the Crystallography Open Database"}, "values": {"sites": {"Cr": {"Vzz_1e21_V_per_m2": -5.43, "asymmetry": 0.0, "isotope": "53Cr", "quadrupole_coupling_size_MHz": 19.7, "highest_NQR_line_MHz": 9.84}, "B1": {"Vzz_1e21_V_per_m2": -0.155, "asymmetry": 0.0, "Vzz_axis": "along ⟨100⟩", "isotope": "11B", "quadrupole_coupling_size_MHz": 0.152, "highest_NQR_line_MHz": 0.076}, "B2": {"Vzz_1e21_V_per_m2": 1.34, "asymmetry": 0.0, "Vzz_axis": "along ⟨111⟩", "isotope": "11B", "quadrupole_coupling_size_MHz": 1.31, "highest_NQR_line_MHz": 0.656}, "O1": {"Vzz_1e21_V_per_m2": 0.0}, "O2": {"Vzz_1e21_V_per_m2": -9.99, "asymmetry": 0.63, "isotope": "17O", "quadrupole_coupling_size_MHz": 6.18, "highest_NQR_line_MHz": 1.74}, "I": {"Vzz_1e21_V_per_m2": -0.8, "asymmetry": 0.0, "isotope": "127I", "quadrupole_coupling_size_MHz": 13.3, "highest_NQR_line_MHz": 3.99}}}, "ground_state": {"method": "r²SCAN+U", "program": "dft", "energy_above_hull_meV_per_atom": 0, "magnetic_order": "antiferromagnetic"}, "notes_on_the_results": {"notes": ["By Löwdin's projections, B1's p orbital along the axis of Vzz holds 0.58 electrons, and the two across it 0.59 each on average; B2's p orbital along the axis of Vzz holds 0.56 electrons, and the two across it 0.59 each on average. These counts move charge from anions to cations, so they compare only between sites with like neighbours, and to about 0.03 electron. In our tests an imbalance of under 0.2 electron followed the gradient poorly.", "The remaining notes are on the crystal's structure and ground state.", "The lowest calculated mixture of competing phases rests on the fitted energy of Cr, with which that metal's compounds are usually off by 0.1 eV for each of its atoms, and seldom by over 0.3. Alloys and other metal-rich compounds of Cr are left out in r²SCAN+U, and one of them might lower the mixture.", "The electrons with a U may settle in several states, and this is the lowest that a search found in this cell."]}, "run_times": {"this_property": ["r²SCAN+U single point with electric field gradients (48 atoms, 5×5×5 k-mesh, spin-polarised): 71 s on 16 vCPUs (AMD EPYC).", "r²SCAN+U single point (48 atoms, 5×5×5 k-mesh, spin-polarised): 89 s on 16 vCPUs (AMD EPYC).", "Together these used 43 vCPU-minutes."]}}